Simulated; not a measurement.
{"material": "amorphous SiO₂/largely crystalline HfO₂ with an oxide layer of 75% Zr and 25% La", "family": "dipole layers between amorphous silica and largely crystalline hafnia", "design": {"dopant": "La", "codopant": "Zr", "share": 75}, "added_cations_1e14_per_cm2": {"La": 1.81, "Zr": 5.44}, "method": "Learned potentials made this structure. NEP89 quenched the two films, and PET-MAD relaxed them, and then, with every mass set to 25 u, melted the middle of the stack at 5000 K, held it at 3200 K for 4.5 ps, cooled it to 1400 K in 9 ps and then to 100 K, and relaxed it. r²SCAN at 500 eV (PAW, Γ point, dipole correction) then relaxed it for up to 12 steps, towards 0.12 eV/Å. Atoms tagged 0 stayed where the potentials put them, and those tagged 2 moved as one body. The undoped stacks' and crystalline oxides' values were calculated beforehand in the DFT code, with the same PAW files. A threshold shift is the vacuum step of a blank, which is the same stack with a layer of HfO₂, less this stack's.", "check_against_measurements": "This method missed its check: for six elements, differences between mean shifts were 0.32 V off, where 0.25 was allowed and predicting no change gives 0.44. That supports a large change's direction, and not its size. The other quantities are unchecked. No measured shift was compared for Zr.", "limits": "There is no silicon channel, gate metal or fixed charge, and the layer was put at the interface by hand. The potentials have no explicit long-range electrostatics. PET-MAD's energies favour large dipoles more than r²SCAN's do, so it probably exaggerates differences between layers. The slab's free faces can set its gap. The melt's height is fixed by an assumed volume for each oxide, which the added thickness mostly repeats.", "note": "This is one small glass. Its step scatters from glass to glass by 0.6 to 1.2 V, depending on the layer, so only the mean of many is a prediction. A state's shares are as the DFT code divides it among the atoms, and another division would give other shares.", "zero_of_the_shifts": "The blank only adds HfO₂ to HfO₂, which should shift nothing, yet its vacuum step lies 0.26 ± 0.05 V from that of the stack with no layer, for an unknown cause. So the zero of these shifts is unsure by about that much, and those from the blank were mostly more negative than the measured ones. This layer's mean shift is negative from the blank and positive from the stack with no layer, so the calculation doesn't show which way it moves a threshold.", "threshold_shift_of_all_cells_V": {"mean": -0.254, "standard_error": 0.067, "cells": 128, "mean_from_the_stack_with_no_layer": 0.01}, "r2SCAN": {"vacuum_step_hafnia_less_silica_eV": -1.188, "slab_gap_eV": 4.293, "highest_filled_state_shares": {"O": 0.95, "Si": 0.0, "Hf": 0.04, "Zr": 0.01, "La": 0.0}, "lowest_empty_state_shares": {"O": 0.42, "Si": 0.0, "Hf": 0.55, "Zr": 0.03, "La": 0.01}, "threshold_shift_V": -0.102, "largest_force_left_eV_per_angstrom": 0.394, "dopants": {"La": {"effective_coordination_number": 4.74, "oxygen_bond_angstrom": 2.384, "share_of_its_oxygens_on_Si": 0.64, "share_of_its_oxygens_on_Hf": 0.45}, "Zr": {"effective_coordination_number": 4.85, "oxygen_bond_angstrom": 2.049, "share_of_its_oxygens_on_Si": 0.33, "share_of_its_oxygens_on_Hf": 0.59}}, "Si_O_Si_bridges": 41, "oxygens_on_one_Si": 14, "O_O_bonds": 0}, "structure_from_the_learned_potentials": {"cell_angstrom": [10.5, 10.5, 29.0], "elements": "O Si O Si O O O Si Si Si Si O O O O O O O Si O O O O O O O O Si Si O O O Si Si Si Si O O O O O Si O Si Si O O Si O O O Si Si Si O O Si O O O O O O O O O O Si Si O O Si O O O Hf Hf O O O O Hf Hf O O Hf O O O Hf Hf O Hf O O O O O O Hf Hf Hf O Hf Hf O O O O O O O O O Hf Hf Hf O O O O Hf Hf O O O Hf O O Hf O Hf Hf O Hf O O O O Hf O O O O O Zr O O O Zr La La O Zr Zr O Zr Zr O O O O O O O O O", "tags": "00011100100010000111001100100010110000110000111000011111110011111011111012211122112222122111112111222211121111111112222122222211112121212212222211111111111111111111111", "positions_angstrom": [[5.39, 8.342, 5.652], [2.246, 3.444, 5.735], [2.34, 6.485, 7.72], [3.593, 8.986, 10.687], [9.108, 5.198, 10.569], [0.918, 0.503, 20.376], [1.194, 2.421, 5.018], [0.856, 8.887, 6.234], [7.743, 4.469, 9.955], [4.861, 2.137, 6.35], [2.404, 6.354, 6.09], [0.125, 1.775, 7.343], [9.504, 9.738, 10.364], [1.341, 10.381, 5.796], [5.27, 7.155, 7.967], [6.27, 3.005, 6.362], [5.158, 4.375, 8.21], [3.184, 3.742, 9.742], [2.103, 1.012, 10.759], [7.439, 4.83, 16.064], [3.773, 2.955, 5.443], [7.704, 4.504, 8.246], [9.456, 0.568, 12.715], [3.71, 4.608, 12.184], [3.962, 6.274, 5.722], [1.108, 8.76, 7.831], [2.507, 8.072, 9.889], [6.443, 4.4, 7.215], [5.823, 9.786, 6.265], [7.312, 9.922, 5.676], [7.21, 0.439, 9.92], [1.628, 7.661, 5.495], [5.551, 8.146, 14.394], [7.406, 4.387, 14.474], [0.986, 2.712, 8.323], [5.941, 8.342, 8.823], [6.418, 5.698, 6.223], [5.719, 9.681, 7.894], [3.366, 0.09, 10.328], [4.364, 8.506, 15.497], [4.353, 1.982, 7.901], [0.433, 1.247, 5.839], [5.031, 0.62, 5.792], [8.786, 10.09, 6.229], [10.156, 9.896, 11.856], [5.069, 8.523, 10.179], [3.394, 8.852, 12.266], [1.553, 7.498, 8.733], [9.752, 8.802, 5.966], [9.444, 0.815, 5.377], [1.853, 4.984, 5.4], [2.646, 3.846, 11.286], [0.141, 5.104, 10.034], [6.287, 0.614, 13.744], [1.184, 0.012, 11.658], [2.457, 2.276, 11.747], [6.762, 1.745, 10.746], [5.384, 2.44, 10.215], [0.121, 3.906, 8.97], [8.699, 10.322, 7.844], [7.519, 8.386, 9.208], [6.509, 5.17, 10.744], [7.578, 5.66, 13.442], [0.426, 6.584, 9.449], [1.416, 1.656, 9.466], [2.088, 3.343, 7.334], [1.209, 4.7, 11.225], [8.265, 9.86, 9.333], [4.514, 3.134, 9.034], [7.867, 2.916, 10.476], [8.625, 3.434, 14.061], [5.295, 6.881, 6.365], [9.308, 7.127, 15.85], [7.796, 0.562, 23.978], [7.468, 9.312, 22.165], [3.995, 7.858, 17.479], [7.109, 9.173, 19.571], [0.87, 7.454, 20.35], [10.237, 0.567, 23.927], [4.939, 9.318, 21.968], [6.548, 1.306, 12.286], [2.229, 5.35, 19.007], [1.105, 4.062, 22.454], [2.545, 4.06, 23.98], [4.986, 7.566, 23.927], [8.942, 5.812, 23.554], [6.296, 4.049, 20.293], [7.796, 4.062, 23.982], [2.218, 2.312, 22.166], [5.016, 2.527, 19.657], [7.554, 6.896, 16.863], [3.238, 3.786, 15.66], [1.46, 10.372, 17.067], [0.178, 1.133, 18.019], [2.546, 0.561, 23.98], [7.822, 1.703, 17.537], [1.621, 3.546, 18.024], [5.898, 3.904, 14.09], [7.468, 2.313, 22.166], [3.69, 5.811, 23.555], [3.691, 9.31, 23.553], [6.355, 4.063, 22.455], [3.905, 4.274, 19.486], [5.374, 5.832, 19.701], [8.862, 0.086, 17.369], [2.218, 9.312, 22.165], [5.315, 2.587, 17.707], [2.931, 0.936, 16.227], [7.641, 8.88, 17.62], [1.088, 4.317, 20.377], [5.189, 9.182, 18.63], [6.275, 7.51, 20.4], [9.35, 3.538, 19.38], [3.639, 6.87, 19.467], [0.525, 2.472, 19.515], [1.105, 0.562, 22.454], [8.942, 2.312, 23.555], [10.237, 4.067, 23.924], [10.191, 2.319, 21.97], [8.752, 10.369, 19.467], [7.796, 7.562, 23.979], [1.106, 7.562, 22.452], [8.941, 9.312, 23.554], [2.546, 7.56, 23.978], [10.19, 9.321, 21.968], [10.189, 5.821, 21.968], [3.973, 9.91, 19.998], [3.481, 1.234, 19.684], [6.784, 7.611, 15.234], [10.428, 9.214, 19.879], [2.218, 5.81, 22.165], [8.288, 3.616, 17.658], [6.355, 7.562, 22.454], [5.984, 0.426, 20.28], [6.355, 0.561, 22.453], [8.01, 5.631, 18.524], [7.468, 5.811, 22.168], [10.237, 7.567, 23.924], [2.56, 6.439, 17.193], [3.691, 2.311, 23.556], [4.94, 2.318, 21.971], [4.986, 4.066, 23.926], [4.987, 0.563, 23.926], [4.939, 5.82, 21.97], [5.6, 6.601, 17.746], [4.398, 2.344, 15.943], [10.092, 0.2, 15.771], [8.818, 7.822, 19.959], [1.663, 8.824, 15.735], [1.21, 3.806, 15.883], [9.743, 6.472, 13.488], [2.907, 10.061, 13.996], [7.479, 0.901, 14.779], [9.484, 1.623, 14.384], [9.606, 5.95, 19.875], [2.681, 9.325, 18.41], [0.68, 7.207, 16.581], [5.556, 5.289, 12.547], [0.026, 8.943, 17.84], [5.926, 9.516, 13.582], [5.102, 7.001, 13.347], [4.834, 1.167, 14.299], [0.856, 2.41, 14.53], [0.812, 5.666, 15.119], [10.234, 8.481, 12.629], [0.281, 6.005, 18.264], [9.784, 3.408, 16.514]]}, "structure_after_r2SCAN": {"cell_angstrom": [10.5, 10.5, 29.0], "elements": "O Si O Si O O O Si Si Si Si O O O O O O O Si O O O O O O O O Si Si O O O Si Si Si Si O O O O O Si O Si Si O O Si O O O Si Si Si O O Si O O O O O O O O O O Si Si O O Si O O O Hf Hf O O O O Hf Hf O O Hf O O O Hf Hf O Hf O O O O O O Hf Hf Hf O Hf Hf O O O O O O O O O Hf Hf Hf O O O O Hf Hf O O O Hf O O Hf O Hf Hf O Hf O O O O Hf O O O O O Zr O O O Zr La La O Zr Zr O Zr Zr O O O O O O O O O", "tags": "00011100100010000111001100100010110000110000111000011111110011111011111012211122112222122111112111222211121111111112222122222211112121212212222211111111111111111111111", "positions_angstrom": [[5.39, 8.342, 5.652], [2.246, 3.444, 5.735], [2.34, 6.485, 7.72], [3.61, 8.992, 10.668], [9.102, 5.246, 10.531], [0.898, 1.15, 19.981], [1.194, 2.421, 5.018], [0.856, 8.887, 6.234], [7.769, 4.504, 9.912], [4.861, 2.137, 6.35], [2.404, 6.354, 6.09], [0.125, 1.775, 7.343], [9.577, 9.737, 10.247], [1.341, 10.381, 5.796], [5.27, 7.155, 7.967], [6.27, 3.005, 6.362], [5.158, 4.375, 8.21], [3.211, 3.699, 9.746], [2.175, 1.003, 10.705], [7.346, 5.304, 15.811], [3.773, 2.955, 5.443], [7.704, 4.504, 8.246], [9.574, 1.057, 12.227], [3.683, 4.623, 12.154], [3.962, 6.274, 5.722], [1.108, 8.76, 7.831], [2.527, 8.081, 9.87], [6.443, 4.4, 7.215], [5.823, 9.786, 6.265], [7.312, 9.922, 5.676], [7.248, 0.428, 9.984], [1.628, 7.661, 5.495], [5.739, 8.306, 14.007], [7.25, 4.513, 14.384], [0.986, 2.712, 8.323], [5.941, 8.342, 8.823], [6.418, 5.698, 6.223], [5.719, 9.681, 7.894], [3.442, 0.097, 10.27], [4.67, 8.702, 15.186], [4.353, 1.982, 7.901], [0.433, 1.247, 5.839], [5.031, 0.62, 5.792], [8.786, 10.09, 6.229], [10.16, 10.146, 11.71], [5.085, 8.502, 10.183], [3.409, 8.908, 12.244], [1.553, 7.498, 8.733], [9.752, 8.802, 5.966], [9.444, 0.815, 5.377], [1.853, 4.984, 5.4], [2.64, 3.816, 11.276], [0.143, 5.098, 10.042], [6.584, 0.711, 13.724], [1.258, -0.016, 11.559], [2.538, 2.227, 11.751], [6.857, 1.799, 10.735], [5.444, 2.437, 10.212], [0.121, 3.906, 8.97], [8.699, 10.322, 7.844], [7.519, 8.388, 9.21], [6.468, 5.195, 10.586], [7.504, 5.509, 13.127], [0.45, 6.58, 9.47], [1.456, 1.67, 9.452], [2.088, 3.343, 7.334], [1.206, 4.623, 11.193], [8.269, 9.858, 9.32], [4.547, 3.12, 9.039], [7.935, 2.96, 10.404], [8.269, 3.308, 14.24], [5.295, 6.881, 6.365], [9.333, 7.703, 15.79], [7.816, 1.215, 23.592], [7.487, 9.965, 21.778], [3.904, 8.451, 17.15], [7.112, 9.819, 19.128], [0.868, 8.114, 19.982], [10.256, 1.22, 23.541], [4.959, 9.971, 21.582], [6.762, 1.549, 12.33], [2.277, 5.922, 18.687], [1.125, 4.715, 22.067], [2.564, 4.714, 23.594], [5.006, 8.219, 23.54], [8.961, 6.465, 23.167], [6.342, 4.679, 19.927], [7.815, 4.715, 23.596], [2.238, 2.965, 21.779], [5.055, 3.149, 19.32], [7.493, 7.415, 16.599], [3.248, 4.314, 15.396], [1.58, 11.048, 16.789], [0.239, 1.817, 17.561], [2.565, 1.214, 23.593], [8.024, 2.233, 16.949], [1.687, 4.148, 17.705], [5.694, 4.091, 14.112], [7.488, 2.966, 21.78], [3.71, 6.464, 23.168], [3.711, 9.963, 23.167], [6.375, 4.716, 22.068], [3.959, 4.885, 19.157], [5.413, 6.461, 19.336], [8.894, 0.52, 16.742], [2.237, 9.965, 21.779], [5.454, 3.215, 17.378], [3.015, 1.519, 15.828], [7.57, 9.406, 17.169], [1.075, 4.944, 20.013], [5.166, 9.815, 18.226], [6.284, 8.166, 20.008], [9.34, 4.129, 19.072], [3.662, 7.487, 19.094], [0.531, 3.087, 19.128], [1.124, 1.215, 22.068], [8.961, 2.965, 23.169], [10.256, 4.72, 23.537], [10.21, 2.972, 21.583], [8.757, 10.959, 18.897], [7.816, 8.215, 23.593], [1.125, 8.215, 22.065], [8.961, 9.965, 23.168], [2.565, 8.213, 23.591], [10.209, 9.974, 21.582], [10.209, 6.474, 21.582], [3.998, 10.552, 19.642], [3.506, 1.874, 19.29], [7.12, 7.79, 14.63], [10.417, 9.855, 19.471], [2.238, 6.464, 21.779], [8.308, 4.151, 17.35], [6.375, 8.215, 22.067], [6.025, 1.077, 19.889], [6.374, 1.214, 22.067], [7.996, 6.227, 18.203], [7.488, 6.464, 21.781], [10.256, 8.22, 23.538], [2.596, 6.9, 16.862], [3.71, 2.964, 23.169], [4.96, 2.971, 21.585], [5.005, 4.719, 23.54], [5.006, 1.216, 23.539], [4.959, 6.474, 21.584], [5.573, 7.192, 17.383], [4.533, 2.941, 15.625], [10.472, 0.657, 15.323], [8.826, 8.46, 19.556], [2.154, 9.296, 15.721], [1.249, 4.502, 15.569], [9.348, 6.99, 13.55], [3.305, 10.364, 13.877], [7.907, 0.619, 14.663], [9.688, 1.971, 13.979], [9.633, 6.584, 19.517], [2.648, 9.934, 18.218], [0.768, 7.793, 16.303], [5.517, 5.371, 12.349], [0.064, 9.594, 17.42], [6.014, 9.731, 13.24], [5.215, 7.159, 13.003], [5.257, 1.325, 14.442], [0.73, 3.19, 14.16], [0.827, 6.366, 14.79], [9.995, 8.918, 12.707], [0.34, 6.633, 17.951], [9.86, 4.39, 16.315]]}, "run_times": ["melt and quench of 2 cells with the learned potential PET-MAD, 64 runs (167 atoms): 2,457 to 5,868 s each on 4 vCPUs (AMD EPYC, Intel Xeon).", "r²SCAN relaxation, 128 runs (167 atoms): 83 to 925 s each on 16 vCPUs (AMD EPYC, Intel Xeon).", "HSE06 single point, 4 runs (167 atoms): 431 to 597 s each on 16 vCPUs (AMD EPYC)."]}